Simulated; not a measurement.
{"formula": "LaPtTe", "space_group": "C2/m", "property": "optical response and colour of a metal", "method": {"name": "r²SCAN+rVV10", "program": "dft", "known_error": "In our tests on 21 metals, its reflectance near 633 nm missed the measured one by 4 percentage points in the median, but by 19 to 28 in copper, TiN and AuAl₂, and in an earlier test by 38 in VN."}, "notes": ["The spectrum is that of independent particles, without local fields or spin–orbit coupling. The free electrons' damping isn't calculated, but taken as 0.1 eV. The transitions between bands are smeared by 0.1 eV, and their lifetimes, which would smooth peaks and dips, are left out.", "A reflectance is a flat surface's at normal incidence, and the colour is that of its mirror reflection in daylight. They and ε are means over polarisations. The film is free-standing and has that mean ε, and the sunlight is AM1.5G. The sphere is far smaller than the wavelength, and a value for a range is a mean over photon energy.", "r²SCAN+rVV10 misplaces the f levels of La, so the transitions from or to them are unreliable."], "caution": "The crystal's structure or ground state is in some doubt; see the notes after the results.", "structure": {"cell": {"a": 11.304, "b": 4.4, "c": 6.724, "beta": 95.54}, "sites": [["La", "4i", 0.1221, 0, 0.1928], ["Pt", "4i", 0.4228, 0, 0.1364], ["Te", "4i", 0.1618, 0, 0.6901]], "relaxed_in": "r²SCAN+rVV10", "starting_structure": "a calculated one from the Alexandria database"}, "values": {"unscreened_plasma_energy_of_free_electrons_eV": null, "polarisation_of_plasmon_and_onset": "none, as they are those of the mean ε", "lowest_plasmon_eV": null, "interband_onset_eV": 0.68, "reflectance_percent": {"450 nm": 42, "550 nm": 43, "633 nm": 42, "650 nm": 43}, "permittivity_at_633_nm": {"ε1": 15, "ε2": 13}, "interband_ε2": {"0.5 eV": 0.23, "0.75 eV": 1.9, "1 eV": 4.2, "1.25 eV": 6.6, "1.5 eV": 8.0, "2 eV": 13, "3 eV": 14, "5 eV": 9.5}, "colour_CIELAB": {"L*": 71, "a*": -1, "b*": 1, "C*": 1}, "sunlight_absorbed_by_an_opaque_piece_percent": 58, "daylight_through_a_10_nm_film_percent": 29, "width_of_hyperbolic_range_eV": 0.0, "absorption_of_a_small_sphere_in_water_um2_per_um3": {"400 to 700 nm": 9.0, "700 to 1350 nm": 1.8}, "mean_interband_ε2_from_800_to_2500_nm": 4.3}, "ground_state": {"method": "r²SCAN+rVV10", "program": "dft", "energy_above_hull_meV_per_atom": 116, "magnetic_order": "none"}, "notes_on_the_results": {"notes": ["In this method it is a semimetal, whose few free carriers depend on how the Fermi level is smeared. Their plasma energy comes out about 0.4 eV (0.5 along b, 0.4 at 21° from a and 0.4 at 26° from c), which is too rough to count as a value, and the plasmon gets none either.", "Up to 8 eV, the mean ε₂ of the transitions between bands has a local peak of 15 at 3.2 eV. It first reaches 1 at 0.68 eV.", "At 633 nm, depending on the polarisation, the reflectance runs from 39 to 47%, a contrast of 8 points.", "The absorption of a small sphere of it in water has no strong, clear peak between 0.5 and 5 eV, but rises to 46 μm² per μm³ by 5 eV. The sphere's plasmon needs ε₁ near −3.5 and a small ε₂.", "From 6.29 eV to 6.86 eV, ε₁ is negative for one polarisation and positive for another, and that is the widest of several such stretches. But to count as hyperbolic it has to be larger in size than ε₂ in both, and no such range is 0.05 eV wide. Within that stretch it comes nearest at 6.72 eV, where ε is −2.9 + 5.6i along b and 0.51 + 6.3i at 38° from c.", "The remaining notes are on the crystal's structure and ground state.", "The ground state's bands, in r²SCAN+rVV10, touch or overlap only slightly, and that functional can close a real gap."]}, "run_times": {"this_property": ["r²SCAN+rVV10 single point with independent-particle optics (6 atoms, 384 k-points, 126 bands, k·p interpolation between the k-points): 5.9 min on 4 vCPUs (Intel Xeon)."]}}